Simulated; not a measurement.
{"formula": "SrIr2SnSb", "space_group": "P4/nmm", "property": "plasma frequency and Fermi velocity", "method": {"name": "r²SCAN", "program": "The DFT code and BoltzTraP2 26.3.1", "known_error": "In our tests on 28 metals, its plasma frequencies missed the measured ones by 13% in the median and were mostly too high, most of all in the magnets Fe and FeSn, at 1.7 and 2.6 times the measured."}, "notes": ["BoltzTraP2 interpolated the bands from 594 irreducible k-points. The sums over the Fermi surface are at 300 K, without spin–orbit coupling. The plasma frequency is Drude's, unscreened. All electrons are taken to have one mean free path λ, which isn't calculated. Correlations that make electrons heavier are left out."], "structure": {"origin_choice": 2, "cell": {"a": 4.441, "c": 11.115}, "sites": [["Sr", "2c", 0.25, 0.25, 0.2495], ["Ir", "2a", 0.75, 0.25, 0], ["Ir", "2c", 0.25, 0.25, 0.6343], ["Sn", "2b", 0.75, 0.25, 0.5], ["Sb", "2c", 0.25, 0.25, 0.8684]], "relaxed_in": "r²SCAN", "starting_structure": "a calculated one from the Open Quantum Materials Database"}, "values": {"plasma_frequency_eV": 3.44, "rms_fermi_velocity_1e5_m_per_s": 4.11, "resistivity_times_mean_free_path_1e-16_ohm_m2": 19.5, "lowest_plasma_frequency_eV": 2.12, "highest_plasma_frequency_eV": 3.94, "resistivity_times_mean_free_path_along_best_axis_1e-16_ohm_m2": 15.2, "resistivity_times_mean_free_path_along_worst_axis_1e-16_ohm_m2": 44.3}, "ground_state": {"method": "r²SCAN", "program": "dft", "energy_above_hull_meV_per_atom": 17, "magnetic_order": "none"}, "notes_on_the_results": {"notes": ["The plasma frequency is 3.94 eV in the ab plane and 2.12 along c, with a root mean square of 3.44. On their own k-mesh, these sums have 0.59 states per eV and atom at the Fermi level.", "The resistivity times λ is 15.2 × 10⁻¹⁶ Ω m² in the ab plane and 44.3 along c, with a harmonic mean of 19.5."]}, "run_times": {"this_property": ["r²SCAN single point with band energies (10 atoms, 196 k-points, bands at 50 k-points): 20 s on 4 vCPUs (AMD EPYC).", "r²SCAN single point with band energies, 6 runs (10 atoms, 196 k-points): from 10 s (bands at 105 k-points) to 19 s (bands at 320 k-points) on 16 vCPUs (AMD EPYC), summing to 90 s.", "BoltzTraP2, band interpolation and Boltzmann transport, 4 runs (10 atoms, 8 bands): from 3 s (50 irreducible k-points) to 6 s (594 irreducible k-points) on 4 vCPUs (Intel Xeon), summing to 19 s.", "Together these used 27 vCPU-minutes."]}}